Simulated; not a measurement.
{"molecule": "Ni(allyl)(hfac)", "what": "How (allyl)(hexafluoroacetylacetonato)nickel ionises, takes up an electron and breaks into ions, in the gas", "formula": "C8H6F6NiO2", "ligands": {"allyl": "allyl", "hfac": "hexafluoroacetylacetonato"}, "about": "Each species is calculated as one molecule in vacuum, in its lowest form found. Molecules are chosen to fill series, and some have never been made.", "series": ["The ions of Ni(allyl)X, in the gas", "Ions by the loss of allyl from Ni(allyl)X, in the gas", "Ions by the loss of X from Ni(allyl)X, in the gas"], "method": {"program": "PySCF 2.15.1, with density fitting. Our own code converges most of its orbitals, by direct minimisation, moves the atoms, and does some of its sums in a faster order.", "structures": "Relaxed in ωB97X-D3(BJ) and def2-TZVP (def2-SVP on C and H past 12 atoms), with core potentials beyond Kr, and with diffuse s and p functions for an anion. Differences of its forces gave the harmonic vibrations. Hirshfeld's charges and spins rest on spherical, spin-restricted Hartree–Fock atoms in their ground configurations, with fractional fillings.", "search": "A neutral's shapes, conformers and spins were searched with the learned potential OrbMol-v2, and then with DFT. Each ion was relaxed in its likely spins, first in def2-SVP, from the neutral's structure, from forms that the potential proposed and, with up to 8 atoms, from stretched and bent ones. It's the lowest form that any start reached, even if its bonds changed. Other isomers weren't searched for, and may lie lower. For Ni(allyl)(hfac)⁺, a low form with other bonds that the search had passed over was then tried in ωB97M-V. Whatever its spin, such a further form is given only if, with the shared terms, it's over 0.05 eV below the first in ωB97M-V, and below it in another functional too.", "energies": "Differences of single points on those structures, with all electrons and scalar relativity (X2C), in x2c-TZVPPall with diffuse s, p and d functions (on H, x2c-TZVPall with a diffuse s). Each electronic state is the lowest found in ωB97X-D3(BJ), and the other methods start from it. Open shells are unrestricted, and so is a singlet where that was found to lower it. The main method is ωB97M-V, whose VV10 term is added after convergence, and B2GP-PLYP is a double hybrid. Each species has the spin that is lowest in ωB97M-V, unless all three other functionals put another lower. PBE0, and r²SCAN more so, tend to spread a hole or an extra electron too widely, which makes such ions too stable. An anion counts only if it holds its electron, in ωB97M-V and at its own structure, since the energy of one that doesn't depends on the basis.", "shared_terms": "Every method's value includes the same spin–orbit shift, from two-component X2C with Boettger's screening, in a split-valence basis, with 30% exact and 70% non-collinear Slater exchange, whose spin part is scaled where a transition metal's spin would otherwise change. In tests that scaling itself lowered a state by up to 0.14 eV (2% of an ionisation energy), and which states had it isn't recorded. The shift can also miss much of a degenerate level's lowering, which matters most in small radicals of heavy metals. Adiabatic values and thresholds are for 0 K, with the same unscaled zero-point energies. Vertical ones have none. An affinity is positive where the anion lies below the neutral.", "neutrals_whose_search_was_refined_in_PBE0-D3(BJ)_in_dft": ["Ni(allyl)(hfac)", "Ni(hfac)", "allyl", "Ni(allyl)", "hfac"]}, "checks_against_measurements": ["On 24 measured vertical ionisation energies of transition metals' compounds (d⁰ and d¹⁰ halides and oxides, metallocenes and two carbonyls), ωB97M-V is off by a mean of 0.22 eV (2.3%), which passes the limit of 5% that was set beforehand, as do its trends. It had no case like this one, so this counts as unchecked.", "On 23 measured adiabatic ionisation energies of transition metals' compounds (small oxides, carbonyls, Cp compounds and three monofluorides), ωB97M-V is off by a mean of 0.22 eV (2.9%), which passes the limit of 5% that was set beforehand, as do its trends. It had no case like this one, so this counts as unchecked.", "On 36 measured adiabatic electron affinities of transition metals' compounds (mostly oxides and carbonyls, with only two halides), ωB97M-V is off by a mean of 0.20 eV (9.8%), which passes the limit of 12% that was set beforehand, as do its trends. It had no case like this one, so this counts as unchecked.", "On 14 measured vertical detachment energies (two thirds of them of metal halides' closed-shell anions), ωB97M-V is off by a mean of 0.13 eV (2.7%), but that is too few to judge. It gave no value for 1 more. Its mean signed error is -2.0%, and its largest is 0.22 eV. Its differences between related molecules are 17% off, and 5 of the 5 that are clearly not zero have the right sign. The other methods' mean errors are PBE0-D3(BJ) 11.1% on 14, r²SCAN-D4 15.0% on 14, B2GP-PLYP-D3(BJ) 5.4% on 14, CCSD(T) 1.2% on 14.", "On 16 measured thresholds of dissociative ionisation (of halomethanes, three hydrides and three carbonyls), ωB97M-V is off by a mean of 0.25 eV (2.1%), which passes the limit of 3% that was set beforehand, as do its trends. It had no case like this one, so this counts as unchecked.", "Vertical affinities and the other thresholds have no check of their own."], "check_of_the_search": "120 of these molecules, of up to 25 atoms, were drawn at random and calculated again from other starts, with twice the search. Of 63 main-group ones, 59 kept their ionisation energies and adiabatic affinity within 0.05 eV (about 0.5% of an ionisation energy), and in 1 a value changed by over 0.2 eV or only one search found the ion. Of 57 with a transition metal, 54 kept their ionisation energies and adiabatic affinity within 0.05 eV (about 0.5% of an ionisation energy), and in none a value changed by over 0.2 eV or only one search found the ion.", "check_in_a_second_code": "Psi4 1.11 repeated ωB97M-V's single points for 56 small molecules drawn at random, from its own first guess and with no search for the electronic state. Of 99 adiabatic ionisation energies and affinities, 88 agree within 0.02 eV (about 0.2% of an ionisation energy, or 1% of an affinity), and 9 differ by over 0.1 eV. In 8 of those Psi4's total energies are the higher, as they would be if it stopped in a higher state. The median difference is 0.3 meV. ", "doubts": ["Some of these results are doubtful; see the notes after them."], "ionisation": {"vertical_ionisation_energy": {"eV": {"ωB97M-V": 8.2, "PBE0-D3(BJ)": 8.1, "r²SCAN-D4": 8.19, "B2GP-PLYP-D3(BJ)": 8.91}, "agreement": "They agree on its sign, and span 0.81 eV (10% of ωB97M-V's).", "of_which_eV": {"spin–orbit": -0.01}}, "adiabatic_ionisation_energy": {"eV": {"ωB97M-V": 8.06, "PBE0-D3(BJ)": 7.94, "r²SCAN-D4": 7.94, "B2GP-PLYP-D3(BJ)": 8.81}, "agreement": "They agree on its sign, and span 0.87 eV (11% of ωB97M-V's).", "of_which_eV": {"zero-point": -0.01, "spin–orbit": 0.0}}, "the_ion's_relaxation_from_the_neutral's_structure_in_ωB97M-V_eV": -0.14, "the_orbital_that_is_emptied_in_ωB97M-V": {"percent_on": {"Ni 3d": 90, "Ni 4s": 6}, "rms_radius_Å": 0.9, "without_that_electron_it_is_a": "doublet"}}, "attachment": {"vertical_electron_affinity": {"eV": {"ωB97M-V": 0.89, "PBE0-D3(BJ)": 0.98, "r²SCAN-D4": 0.94, "B2GP-PLYP-D3(BJ)": 0.67}, "agreement": "They agree on its sign, and span 0.31 eV (35% of ωB97M-V's).", "of_which_eV": {"spin–orbit": 0.0}}, "adiabatic_electron_affinity": {"eV": {"ωB97M-V": 1.37, "PBE0-D3(BJ)": 1.43, "r²SCAN-D4": 1.47, "B2GP-PLYP-D3(BJ)": 1.15}, "agreement": "They agree on its sign, and span 0.32 eV (23% of ωB97M-V's).", "of_which_eV": {"zero-point": 0.11, "spin–orbit": 0.0}}, "anion's_vertical_detachment_energy": {"eV": {"ωB97M-V": 1.69, "PBE0-D3(BJ)": 1.74, "r²SCAN-D4": 1.61, "B2GP-PLYP-D3(BJ)": 1.41}, "agreement": "They agree on its sign, and span 0.33 eV (20% of ωB97M-V's).", "of_which_eV": {"spin–orbit": 0.0}}, "the_ion's_relaxation_from_the_neutral's_structure_in_ωB97M-V_eV": -0.37, "the_extra_electron's_orbital_in_the_relaxed_anion_in_ωB97M-V": {"percent_on": {"C 2p": 58, "O 2p": 30, "F 2p": 5}, "rms_radius_Å": 2.0, "without_that_electron_it_is_a": "singlet"}}, "breaking": {"a_threshold_is": "The least energy that an electron has to bring, for two parts at rest in their lowest forms. An ion can appear later than that, since no barrier or rate of breaking is calculated, and attachment happens only at the molecule's resonances, which aren't calculated either. A negative threshold means that the step gives out energy. To break a bond into neutrals or an ion pair, an electron usually has to excite the molecule first, which can take several eV more than the energy given. Only the breaks that are listed were calculated, and another, such as one within a ligand or the loss of H2 or HX, may need less.", "breaks": [{"parts": [{"species": "Ni(hfac)", "name": "(hexafluoroacetylacetonato)nickel", "spins": {"Ni(hfac)": "doublet", "Ni(hfac)⁺": "triplet", "Ni(hfac)⁻": "triplet"}, "in_ωB97M-V_eV": {"adiabatic ionisation energy": 8.35, "adiabatic electron affinity": 1.44}}, {"species": "allyl", "name": "allyl radical", "spins": {"allyl": "doublet", "allyl⁺": "singlet", "allyl⁻": "singlet"}, "in_ωB97M-V_eV": {"adiabatic ionisation energy": 8.01, "adiabatic electron affinity": 0.49}}], "thresholds": [{"bond dissociation energy at 0 K": "Ni(allyl)(hfac) → Ni(hfac) + allyl", "eV": {"ωB97M-V": 2.43, "PBE0-D3(BJ)": 2.38, "r²SCAN-D4": 2.88, "B2GP-PLYP-D3(BJ)": 2.41}, "agreement": "They agree on its sign, and span 0.50 eV (21% of ωB97M-V's).", "of_which_eV": {"zero-point": -0.16, "spin–orbit": 0.0}}, {"dissociative ionisation": "e⁻ + Ni(allyl)(hfac) → Ni(hfac)⁺ + allyl + 2 e⁻", "eV": {"ωB97M-V": 10.77, "PBE0-D3(BJ)": 10.63, "r²SCAN-D4": 11.09, "B2GP-PLYP-D3(BJ)": 11.24}, "agreement": "They agree on its sign, and span 0.61 eV (6% of ωB97M-V's).", "of_which_eV": {"zero-point": -0.15, "spin–orbit": -0.01}, "dissociation_energy_of_Ni(allyl)(hfac)⁺_into_these_in_ωB97M-V_eV": 2.71}, {"dissociative ionisation": "e⁻ + Ni(allyl)(hfac) → Ni(hfac) + allyl⁺ + 2 e⁻", "eV": {"ωB97M-V": 10.44, "PBE0-D3(BJ)": 10.56, "r²SCAN-D4": 11.18, "B2GP-PLYP-D3(BJ)": 10.38}, "agreement": "They agree on its sign, and span 0.80 eV (8% of ωB97M-V's).", "of_which_eV": {"zero-point": -0.09, "spin–orbit": 0.0}, "dissociation_energy_of_Ni(allyl)(hfac)⁺_into_these_in_ωB97M-V_eV": 2.37}, {"dissociative attachment": "e⁻ + Ni(allyl)(hfac) → Ni(hfac)⁻ + allyl", "eV": {"ωB97M-V": 0.99, "PBE0-D3(BJ)": 0.89, "r²SCAN-D4": 1.24, "B2GP-PLYP-D3(BJ)": 2.11}, "agreement": "They agree on its sign, and span 1.22 eV (123% of ωB97M-V's).", "of_which_eV": {"zero-point": -0.25, "spin–orbit": 0.0}, "dissociation_energy_of_Ni(allyl)(hfac)⁻_into_these_in_ωB97M-V_eV": 2.36}, {"dissociative attachment": "e⁻ + Ni(allyl)(hfac) → Ni(hfac) + allyl⁻", "eV": {"ωB97M-V": 1.94, "PBE0-D3(BJ)": 1.98, "r²SCAN-D4": 2.54, "B2GP-PLYP-D3(BJ)": 1.94}, "agreement": "They agree on its sign, and span 0.60 eV (31% of ωB97M-V's).", "of_which_eV": {"zero-point": -0.23, "spin–orbit": 0.0}, "dissociation_energy_of_Ni(allyl)(hfac)⁻_into_these_in_ωB97M-V_eV": 3.31}, {"ion pair": "e⁻ + Ni(allyl)(hfac) → Ni(hfac)⁻ + allyl⁺ + e⁻", "eV": {"ωB97M-V": 9.0, "PBE0-D3(BJ)": 9.08, "r²SCAN-D4": 9.54, "B2GP-PLYP-D3(BJ)": 10.08}, "agreement": "They agree on its sign, and span 1.08 eV (12% of ωB97M-V's).", "of_which_eV": {"zero-point": -0.19, "spin–orbit": 0.0}}]}, {"parts": [{"species": "Ni(allyl)", "name": "(allyl)nickel", "spins": {"Ni(allyl)": "doublet", "Ni(allyl)⁺": "singlet", "Ni(allyl)⁻": "triplet"}, "in_ωB97M-V_eV": {"adiabatic ionisation energy": 6.73, "adiabatic electron affinity": 0.56}}, {"species": "hfac", "name": "the neutral radical of the hexafluoroacetylacetonato ligand", "spins": {"hfac": "doublet", "hfac⁺": "singlet", "hfac⁻": "singlet"}, "in_ωB97M-V_eV": {"adiabatic ionisation energy, to hfac⁺ (rearranged)": 9.98, "adiabatic electron affinity": 4.0}, "notes": ["hfac⁺ has 1 new C–O contact at a bonding distance (1.57 Å).", "In the search's def2-SVP, the lowest form with the neutral's bonds is a triplet 0.9 eV higher, which may not be a minimum.", "In ωB97M-V the form found of hfac⁺ lies 0.07 eV above CF3C(O)CHCO and CF3⁺, so it's at best metastable, and a loose complex of those would be lower."]}], "thresholds": [{"bond dissociation energy at 0 K": "Ni(allyl)(hfac) → Ni(allyl) + hfac", "eV": {"ωB97M-V": 4.83, "PBE0-D3(BJ)": 4.83, "r²SCAN-D4": 5.31, "B2GP-PLYP-D3(BJ)": 5.11}, "agreement": "They agree on its sign, and span 0.48 eV (10% of ωB97M-V's).", "of_which_eV": {"zero-point": -0.19, "spin–orbit": 0.0}}, {"dissociative ionisation": "e⁻ + Ni(allyl)(hfac) → Ni(allyl)⁺ + hfac + 2 e⁻", "eV": {"ωB97M-V": 11.56, "PBE0-D3(BJ)": 11.59, "r²SCAN-D4": 11.94, "B2GP-PLYP-D3(BJ)": 11.39}, "agreement": "They agree on its sign, and span 0.55 eV (5% of ωB97M-V's).", "of_which_eV": {"zero-point": -0.13, "spin–orbit": 0.0}, "dissociation_energy_of_Ni(allyl)(hfac)⁺_into_these_in_ωB97M-V_eV": 3.5}, {"dissociative ionisation": "e⁻ + Ni(allyl)(hfac) → Ni(allyl) + hfac⁺ (rearranged) + 2 e⁻", "eV": {"ωB97M-V": 14.81, "PBE0-D3(BJ)": 14.88, "r²SCAN-D4": 15.38, "B2GP-PLYP-D3(BJ)": 15.07}, "agreement": "They agree on its sign, and span 0.57 eV (4% of ωB97M-V's).", "of_which_eV": {"zero-point": -0.16, "spin–orbit": 0.0}, "dissociation_energy_of_Ni(allyl)(hfac)⁺_into_these_in_ωB97M-V_eV": 6.75}, {"dissociative attachment": "e⁻ + Ni(allyl)(hfac) → Ni(allyl)⁻ + hfac", "eV": {"ωB97M-V": 4.27, "PBE0-D3(BJ)": 4.13, "r²SCAN-D4": 4.52, "B2GP-PLYP-D3(BJ)": 4.41}, "agreement": "They agree on its sign, and span 0.39 eV (9% of ωB97M-V's).", "of_which_eV": {"zero-point": -0.22, "spin–orbit": 0.0}, "dissociation_energy_of_Ni(allyl)(hfac)⁻_into_these_in_ωB97M-V_eV": 5.64}, {"dissociative attachment": "e⁻ + Ni(allyl)(hfac) → Ni(allyl) + hfac⁻", "eV": {"ωB97M-V": 0.83, "PBE0-D3(BJ)": 0.85, "r²SCAN-D4": 1.3, "B2GP-PLYP-D3(BJ)": 0.93}, "agreement": "They agree on its sign, and span 0.47 eV (57% of ωB97M-V's).", "of_which_eV": {"zero-point": -0.18, "spin–orbit": 0.0}, "dissociation_energy_of_Ni(allyl)(hfac)⁻_into_these_in_ωB97M-V_eV": 2.2}, {"ion pair": "e⁻ + Ni(allyl)(hfac) → Ni(allyl)⁺ + hfac⁻ + e⁻", "eV": {"ωB97M-V": 7.56, "PBE0-D3(BJ)": 7.61, "r²SCAN-D4": 7.92, "B2GP-PLYP-D3(BJ)": 7.22}, "agreement": "They agree on its sign, and span 0.70 eV (9% of ωB97M-V's).", "of_which_eV": {"zero-point": -0.12, "spin–orbit": 0.0}}]}], "notes": ["In ωB97M-V the lowest dissociative ionisation here is e⁻ + Ni(allyl)(hfac) → Ni(hfac) + allyl⁺ + 2 e⁻, at 10.44 eV. Another is lower in r²SCAN-D4.", "In ωB97M-V the lowest dissociative attachment here is e⁻ + Ni(allyl)(hfac) → Ni(allyl) + hfac⁻, at 0.83 eV. Another is lower in r²SCAN-D4."]}, "structures": [{"species": "Ni(allyl)(hfac)", "spin": "singlet", "in_ωB97X-D3(BJ)": {"parts": [{"part": "Ni", "count": 1, "Hirshfeld_charge_e": 0.17}, {"part": "allyl", "count": 1, "distances_Å": {"Ni–C": [1.986, 1.986, 1.989]}, "Hirshfeld_charge_e": 0.12}, {"part": "hfac", "count": 1, "distances_Å": {"Ni–O": [1.899, 1.9]}, "Hirshfeld_charge_e": -0.29}], "angles_degrees": {"O–Ni–O": [95], "O–Ni–allyl": [132, 133]}, "zero_point_energy_eV": 3.818, "atoms_Å": "Ni 0.000 0.000 0.000; C -1.442 0.814 1.096; C -1.824 -0.463 0.645; C -0.925 -1.519 0.884; H -0.920 0.926 2.054; H -1.959 1.704 0.727; H -2.583 -0.560 -0.140; H -0.366 -1.562 1.827; H -1.034 -2.466 0.349; F 3.854 -2.330 -1.020; C 3.239 -1.703 -2.037; F 2.541 -2.616 -2.728; F 4.188 -1.209 -2.849; C 2.299 -0.607 -1.487; O 1.334 -1.070 -0.829; C 2.603 0.735 -1.745; C 1.795 1.761 -1.240; C 2.186 3.228 -1.524; F 3.293 3.332 -2.278; F 1.190 3.858 -2.166; F 2.413 3.875 -0.369; O 0.747 1.656 -0.554; H 3.481 0.984 -2.335"}}, {"species": "Ni(allyl)(hfac)⁺", "spin": "doublet", "⟨S²⟩_in_ωB97M-V": 0.89, "spins_relaxed": ["doublet", "quartet"], "starts_relaxed": {"by the learned potential": 48, "by DFT": 6}, "in_ωB97X-D3(BJ)": {"parts": [{"part": "Ni", "count": 1, "Hirshfeld_charge_e": 0.42, "Hirshfeld_spin": 1.08}, {"part": "allyl", "count": 1, "distances_Å": {"Ni–C": [2.028, 2.08, 2.095]}, "Hirshfeld_charge_e": 0.6, "Hirshfeld_spin": -0.23}, {"part": "hfac", "count": 1, "distances_Å": {"Ni–O": [1.846, 1.868]}, "Hirshfeld_charge_e": -0.03, "Hirshfeld_spin": 0.14}], "angles_degrees": {"O–Ni–O": [97], "O–Ni–allyl": [113, 141]}, "zero_point_energy_eV": 3.809, "atoms_Å": "Ni 0.000 0.000 0.000; C -1.286 0.573 1.550; C -2.007 0.409 0.363; C -1.831 -0.808 -0.326; H -1.039 -0.294 2.182; H -1.142 1.565 1.989; H -2.407 1.285 -0.161; H -1.634 -1.737 0.233; H -2.140 -0.925 -1.369; F 3.274 -2.429 -1.920; C 2.760 -1.487 -2.712; F 1.894 -2.054 -3.560; F 3.744 -0.921 -3.411; C 2.002 -0.447 -1.854; O 1.133 -0.971 -1.088; C 2.304 0.913 -1.972; C 1.656 1.876 -1.197; C 2.070 3.363 -1.306; F 3.025 3.542 -2.219; F 1.002 4.091 -1.648; F 2.519 3.780 -0.119; O 0.712 1.689 -0.360; H 3.086 1.224 -2.661"}}, {"species": "Ni(allyl)(hfac)⁻", "spin": "doublet", "⟨S²⟩_in_ωB97M-V": 0.78, "spins_relaxed": ["doublet", "quartet"], "electronic_energies_of_other_low_spins_over_this_one_eV": {"quartet": {"ωB97M-V": 0.45, "PBE0-D3(BJ)": 0.38, "r²SCAN-D4": 0.63, "B2GP-PLYP-D3(BJ)": 0.89}}, "starts_relaxed": {"by the learned potential": 44, "by DFT": 6}, "in_ωB97X-D3(BJ)": {"parts": [{"part": "Ni", "count": 1, "Hirshfeld_charge_e": 0.2, "Hirshfeld_spin": 0.02}, {"part": "allyl", "count": 1, "distances_Å": {"Ni–C": [1.978, 2.003, 2.003]}, "Hirshfeld_charge_e": -0.11, "Hirshfeld_spin": -0.01}, {"part": "hfac", "count": 1, "distances_Å": {"Ni–O": [1.874, 1.874]}, "Hirshfeld_charge_e": -1.09, "Hirshfeld_spin": 0.98}], "angles_degrees": {"O–Ni–O": [99], "O–Ni–allyl": [130, 131]}, "zero_point_energy_eV": 3.704, "atoms_Å": "Ni 0.000 0.000 0.000; C -1.463 0.820 1.096; C -1.816 -0.463 0.633; C -0.934 -1.530 0.895; H -0.960 0.940 2.064; H -1.976 1.704 0.710; H -2.554 -0.560 -0.173; H -0.391 -1.579 1.846; H -1.034 -2.473 0.351; F 3.722 -2.498 -1.079; C 3.180 -1.702 -2.046; F 2.520 -2.562 -2.876; F 4.229 -1.224 -2.765; C 2.290 -0.627 -1.489; O 1.287 -1.113 -0.786; C 2.564 0.719 -1.747; C 1.772 1.764 -1.266; C 2.129 3.189 -1.576; F 3.235 3.318 -2.355; F 1.134 3.857 -2.228; F 2.374 3.934 -0.458; O 0.683 1.663 -0.529; H 3.436 0.965 -2.351"}}], "notes_on_the_results": {"doubts": ["The double hybrid lies 0.87 eV outside the other functionals' range for e⁻ + Ni(allyl)(hfac) → Ni(hfac)⁻ + allyl (and over 0.6 eV for the vertical ionisation energy and the adiabatic ionisation energy). Either side may be wrong, as where one determinant describes a species badly.", "The methods disagree on the form of Ni(allyl)(hfac)⁺: another is lower in B2GP-PLYP-D3(BJ), by up to 0.57 eV.", "In the reference determinant of B2GP-PLYP-D3(BJ), Ni(allyl)(hfac)⁺ is a mixture of spins (⟨S²⟩ is 1.51, against 0.75 for a pure doublet), which makes B2GP-PLYP-D3(BJ) less sure.", "The singlet of Ni(hfac)⁻ lies too close to its triplet to be sure of its spin.", "In the reference determinant of B2GP-PLYP-D3(BJ), Ni(hfac)⁻ is a mixture of spins (⟨S²⟩ is 2.93, against 2.00 for a pure triplet), which makes B2GP-PLYP-D3(BJ) less sure.", "In B2GP-PLYP-D3(BJ), Ni(hfac)⁻ slid away from the electronic state that it started in.", "In the reference determinant of B2GP-PLYP-D3(BJ), Ni(allyl)(hfac)⁺ at the neutral's structure is a mixture of spins (⟨S²⟩ is 1.39, against 0.75 for a pure doublet), which makes B2GP-PLYP-D3(BJ) less sure."]}, "run_times": ["ωB97X-D3(BJ) relaxations of a neutral species, with its vibrations, and its single points in four functionals and with spin–orbit coupling, and its ions at that structure, its Hartree–Fock orbitals and its dipole in small fields, in PySCF, 3 runs (14 to 23 atoms): 1,378 to 3,969 s each on 16 vCPUs (AMD EPYC, Intel Xeon).", "search over the ions' shapes, conformers and spins, with the learned potential OrbMol-v2, 5 runs (8 to 23 atoms): 34 to 172 s each on 4 vCPUs (AMD EPYC).", "ωB97X-D3(BJ) relaxations of a cation, with its vibrations, and its single points in four functionals and with spin–orbit coupling, in PySCF, 4 runs (14 to 23 atoms): 1,197 to 6,634 s each on 16 vCPUs (AMD EPYC, Intel Xeon).", "ωB97X-D3(BJ) relaxations of an anion, with its vibrations, and its single points in four functionals and with spin–orbit coupling, in PySCF, 3 runs (14 to 23 atoms): 806 to 10,096 s each on 16 vCPUs (AMD EPYC).", "ωB97X-D3(BJ) relaxations of a neutral species, with its vibrations, and its single points in four functionals and with spin–orbit coupling, and its ions at that structure, its Hartree–Fock orbitals and its dipole in small fields, in PySCF, 2 runs (8 to 9 atoms): 275 to 910 s each on 4 vCPUs (AMD EPYC).", "ωB97X-D3(BJ) relaxations of a cation, with its vibrations, and its single points in four functionals and with spin–orbit coupling, in PySCF, 2 runs (8 to 9 atoms): 130 to 651 s each on 4 vCPUs (AMD EPYC).", "ωB97X-D3(BJ) relaxations of an anion, with its vibrations, and its single points in four functionals and with spin–orbit coupling, in PySCF, 2 runs (8 to 9 atoms): 205 to 1,134 s each on 4 vCPUs (AMD EPYC)."]}